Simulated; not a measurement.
{"formula": "RbDyO2", "space_group": "R-3m", "property": "Bader charges", "method": {"name": "r²SCAN, with Bader's analysis of the density", "program": "our DFT code", "known_error": "In our tests on ten compounds of lanthanides with 4f in the core, our DFT code's charge on the lanthanide was 0.03 to 0.08 e higher than VASP's, and no other element's differed by more."}, "notes": ["A Bader charge is not an oxidation state: in a salt it's usually smaller, and in an alloy it also counts how the atoms share the space.", "Our own script averages the atoms' charges, and gives any maximum of the density on a bond between two like atoms of a non-metal or metalloid to those atoms.", "The remaining notes are on the crystal's structure and ground state.", "Dy is calculated as trivalent, with its 4f electrons held in the core, so their moment and levels are left out. Its PAW file is pslibrary's, regenerated with an added f projector that was set by agreement with VASP.", "The gap in r²SCAN is usually too narrow, but the 4f levels that are left out, above all Pr's and Tb's, can really lie inside a wide gap, and make the real one narrower still."], "structure": {"cell": {"a": 3.478, "c": 19.527}, "sites": [["Rb", "3a", 0, 0, 0], ["Dy", "3b", 0, 0, 0.5], ["O", "6c", 0, 0, 0.2253]], "relaxed_in": "r²SCAN", "starting_structure": "a measured one from the Crystallography Open Database"}, "values": {"mean_charges_e": {"Rb": 0.81, "Dy": 2.12, "O": -1.46}, "mean_basin_volumes_Å3": {"Rb": 22.9, "Dy": 13.9, "O": 15.7}}, "ground_state": {"method": "r²SCAN", "program": "our DFT code", "energy_above_hull_meV_per_atom": 0, "magnetic_order_without_4f_moments": "none"}, "run_times": {"this_property": ["Our DFT code, r²SCAN single point with Bader charges (4 atoms, 578 k-points): 5 s on 4 vCPUs (AMD EPYC)."]}}